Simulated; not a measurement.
{"formula": "Y4MgAg2Zn", "space_group": "R-3m", "property": "surface energy and work function", "of": {"face": "(1 1 -2 0)", "termination": "Y4MgAg2Zn, with Y4MgAg2Zn at 2.59 Å beneath it as cut"}, "method": {"name": "r²SCAN on a slab", "program": "dft", "known_error": "In our r²SCAN tests, work functions were 0.2 eV too low on average and up to 0.7 (37 faces of 16 crystals), and five elements' mean surface energies within 21% of measurement; compounds' are untested."}, "notes": ["The surface stress is rough: in our test on one face of a metal, it went from 0.8 to 1.9 N/m with the mesh and the thickness.", "The cut breaks 10.6 Y–Ag (3.07 to 3.29 Å), 7.9 Y–Y (3.50 to 3.65 Å), 5.3 Mg–Ag (3.55 Å), 5.3 Y–Mg (3.22 Å) and 5.3 Y–Zn (3.12 Å) bonds per nm², for the two new faces together.", "The slab is bare and stoichiometric. A learned potential (PET-OMat) chose its cut and starting positions, from which r²SCAN relaxed it. A reconstruction may have been missed, and no other thickness was tried."], "values": {"surface_energy_J_per_m2": 1.04, "work_function_eV": 3.48, "tensile_surface_stress_averaged_over_directions_N_per_m": 0.9, "outer_atoms_move_out_from_slab_middle_A": {"Y": {"least": -0.11, "greatest": 0.06}, "Mg": 0.26, "Ag": -0.3, "Zn": -0.25}}, "structure": {"cell": {"a": 5.173, "c": 25.323}, "sites": [["Y", "6c", 0, 0, 0.1307], ["Y", "6c", 0, 0, 0.3812], ["Mg", "3a", 0, 0, 0], ["Ag", "6c", 0, 0, 0.2574], ["Zn", "3b", 0, 0, 0.5]], "relaxed_in": "r²SCAN", "starting_structure": "a calculated one from the Alexandria database", "slab": {"atoms": 32, "thickness_A": 10.3, "surface_cell": {"a": 8.95, "b": 8.96, "gamma": 109.5}}}, "ground_state": {"method": "r²SCAN", "program": "dft", "energy_above_hull_meV_per_atom": 25, "magnetic_order": "none"}, "run_times": {"this_property": ["The learned potential PET-OMat, first guess at the structure, which DFT may not use (8 atoms): 9 s on 4 vCPUs (Intel Xeon).", "The learned potential PET-OMat, screening and relaxations of candidate slabs, 3 runs (at most 112 atoms): from 34 s (1 face) to 3.1 min (14 faces) on 16 vCPUs (AMD EPYC), summing to 4.5 min.", "r²SCAN relaxation in a fixed cell, 5 runs (cell with vacuum): from 10 s (16 atoms, 49 k-points, 4 steps) to 2.5 min (24 atoms, 49 k-points, 5 steps) on 16 vCPUs, summing to 7.0 min.", "r²SCAN single point, 9 runs: from 15 s (16 atoms, 121 k-points, cell with vacuum) to 2.0 min (16 atoms, 616 k-points) on 16 vCPUs, summing to 8.8 min.", "r²SCAN single point (8 atoms, 968 k-points): 2.1 min on 4 vCPUs (Intel Xeon).", "Together these used 5.6 vCPU-hours.", "These runs were for 5 cuts of its faces together."]}}